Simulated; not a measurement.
{"material": "amorphous SiO₂/largely crystalline HfO₂ with an oxide layer of 75% Ba and 25% Ag", "family": "dipole layers between amorphous silica and largely crystalline hafnia", "design": {"dopant": "Ba", "codopant": "Ag", "share": 25}, "added_cations_1e14_per_cm2": {"Ag": 1.81, "Ba": 5.44}, "method": "Learned potentials made this structure. NEP89 quenched the two films, and PET-MAD relaxed them, and then, with every mass set to 25 u, melted the middle of the stack at 5000 K, held it at 3200 K for 4.5 ps, cooled it to 1400 K in 9 ps and then to 100 K, and relaxed it. r²SCAN at 500 eV (PAW, Γ point, dipole correction) then relaxed it for up to 12 steps, towards 0.12 eV/Å. Atoms tagged 0 stayed where the potentials put them, and those tagged 2 moved as one body. The undoped stacks' and crystalline oxides' values were calculated beforehand in the DFT code, with the same PAW files. A threshold shift is the vacuum step of a blank, which is the same stack with a layer of HfO₂, less this stack's.", "check_against_measurements": "This method missed its check: for six elements, differences between mean shifts were 0.32 V off, where 0.25 was allowed and predicting no change gives 0.44. That supports a large change's direction, and not its size. The other quantities are unchecked. No measured shift was compared for Ag. No measured shift was compared for Ba.", "limits": "There is no silicon channel, gate metal or fixed charge, and the layer was put at the interface by hand. The potentials have no explicit long-range electrostatics. PET-MAD's energies favour large dipoles more than r²SCAN's do, so it probably exaggerates differences between layers. The slab's free faces can set its gap. The melt's height is fixed by an assumed volume for each oxide, which the added thickness mostly repeats.", "note": "This is one small glass. Its step scatters from glass to glass by 0.6 to 1.2 V, depending on the layer, so only the mean of many is a prediction. A state's shares are as the DFT code divides it among the atoms, and another division would give other shares.", "zero_of_the_shifts": "The blank only adds HfO₂ to HfO₂, which should shift nothing, yet its vacuum step lies 0.26 ± 0.05 V from that of the stack with no layer, for an unknown cause. So the zero of these shifts is unsure by about that much, and those from the blank were mostly more negative than the measured ones.", "threshold_shift_of_all_cells_V": {"mean": -1.365, "standard_error": 0.095, "cells": 126, "mean_from_the_stack_with_no_layer": -1.102}, "r2SCAN": {"vacuum_step_hafnia_less_silica_eV": -0.719, "slab_gap_eV": 3.454, "highest_filled_state_shares": {"O": 0.6, "Si": 0.02, "Hf": 0.0, "Ba": 0.01, "Ag": 0.37}, "lowest_empty_state_shares": {"O": 0.54, "Si": 0.06, "Hf": 0.01, "Ba": 0.18, "Ag": 0.2}, "threshold_shift_V": -0.781, "largest_force_left_eV_per_angstrom": 0.171, "dopants": {"Ag": {"effective_coordination_number": 2.01, "oxygen_bond_angstrom": 2.075, "share_of_its_oxygens_on_Si": 0.75, "share_of_its_oxygens_on_Hf": 0.25}, "Ba": {"effective_coordination_number": 4.93, "oxygen_bond_angstrom": 2.704, "share_of_its_oxygens_on_Si": 0.62, "share_of_its_oxygens_on_Hf": 0.52}}, "Si_O_Si_bridges": 41, "oxygens_on_one_Si": 14, "O_O_bonds": 0}, "structure_from_the_learned_potentials": {"cell_angstrom": [10.5, 10.5, 30.0], "elements": "O Si O O O O Si O O O Si O O O Si O O Si O Si O Si O O O Si O Si Si O Si Si O O O O Si O O O O O Si O O O O O Si Si Si Si O O O O O O O O Si O O Si Si Si O O Si O Si O O Hf O Hf Hf Hf Hf O Hf O Hf Hf O O Hf O Hf O Hf O Hf O O Hf O O O Hf O Hf O O O O O O O O O O Hf O O O O O O O O O O O Hf Hf Hf O Hf O O Hf O O O O Hf O Hf O Hf O O O O Ba O O Ba Ba Ba O O Ag Ba O Ag Ba O", "tags": "010100001001101001000101011101000010001111011110110101011011111010010011112211221221121212112222111112212221122121222111122212211112121112222121111111111111111", "positions_angstrom": [[2.121, 7.28, 5.492], [6.253, 8.718, 10.219], [10.264, 1.556, 8.227], [3.63, 0.414, 12.714], [2.691, 8.242, 7.982], [8.355, 8.876, 7.047], [4.831, 10.38, 6.376], [0.05, 10.174, 6.267], [9.761, 0.399, 11.385], [6.27, 8.581, 8.615], [0.687, 0.964, 7.004], [2.157, 9.323, 11.409], [9.651, 3.514, 11.927], [10.127, 7.461, 5.864], [1.444, 7.878, 11.621], [0.096, 8.623, 8.279], [5.405, 4.219, 6.642], [6.11, 5.625, 10.318], [1.073, 3.748, 7.832], [0.381, 2.865, 8.987], [3.674, 9.359, 5.798], [8.504, 3.413, 10.657], [3.021, 3.514, 5.969], [7.747, 0.376, 13.022], [0.8, 4.905, 5.508], [4.838, 4.319, 12.786], [8.113, 0.531, 16.966], [3.133, 1.92, 13.128], [0.868, 6.426, 6.076], [6.151, 4.14, 13.698], [1.425, 3.586, 6.257], [3.498, 0.993, 8.599], [4.831, 1.484, 5.902], [4.603, 10.494, 7.968], [7.357, 9.802, 10.643], [6.742, 6.724, 6.885], [9.913, 8.779, 6.817], [4.023, 2.496, 8.201], [3.377, 0.776, 10.169], [1.439, 4.672, 12.2], [9.277, 7.381, 18.527], [7.444, 4.667, 10.581], [6.857, 8.356, 7.129], [5.037, 5.159, 11.424], [2.534, 7.022, 12.503], [9.478, 3.616, 9.397], [6.56, 7.161, 10.692], [1.055, 6.288, 7.695], [2.255, 5.621, 13.269], [9.372, 1.588, 16.943], [1.317, 7.613, 8.585], [9.482, 6.716, 17.003], [0.813, 2.128, 5.854], [9.389, 2.706, 15.808], [2.126, 0.716, 7.746], [1.493, 2.126, 12.793], [1.257, 2.786, 10.325], [6.137, 9.443, 6.133], [7.715, 2.005, 10.814], [1.358, 7.22, 10.138], [3.552, 10.113, 11.282], [0.389, 0.917, 17.029], [3.718, 5.077, 13.699], [5.452, 5.758, 7.256], [8.183, 0.493, 11.434], [3.242, 7.932, 6.464], [4.287, 6.706, 6.649], [4.815, 9.174, 10.891], [4.372, 2.923, 6.658], [5.309, 5.519, 8.862], [0.793, 3.24, 11.807], [0.081, 7.939, 12.448], [4.318, 1.941, 20.576], [7.774, 5.82, 19.203], [2.573, 3.388, 22.486], [4.324, 4.803, 22.972], [6.001, 3.091, 20.368], [9.527, 3.214, 20.375], [4.323, 10.05, 22.986], [6.078, 5.915, 22.692], [6.085, 8.355, 20.418], [9.572, 3.385, 22.49], [0.823, 4.8, 22.972], [0.915, 5.733, 19.226], [7.804, 2.019, 20.624], [2.573, 0.663, 22.69], [9.55, 8.533, 20.388], [4.322, 8.676, 24.458], [0.946, 0.478, 19.003], [7.819, 3.427, 24.445], [4.358, 0.396, 18.95], [7.87, 7.263, 20.645], [9.574, 2.134, 24.074], [2.572, 8.636, 22.502], [4.32, 3.431, 24.443], [0.824, 10.048, 22.986], [6.266, 9.719, 18.938], [4.326, 5.742, 16.999], [9.585, 10.024, 19.023], [2.618, 3.056, 20.328], [4.503, 9.833, 17.126], [7.825, 4.8, 22.976], [0.823, 6.234, 24.503], [7.84, 9.802, 20.879], [4.324, 0.992, 24.503], [6.07, 3.39, 22.488], [6.071, 8.638, 22.503], [6.114, 7.049, 18.776], [9.59, 4.753, 19.083], [0.824, 0.99, 24.504], [0.826, 3.429, 24.443], [0.86, 9.777, 20.849], [2.574, 7.381, 24.082], [6.135, 4.495, 18.87], [7.829, 6.234, 24.506], [9.573, 0.657, 22.695], [6.075, 0.663, 22.692], [8.118, 5.774, 17.013], [9.202, 2.157, 18.521], [6.008, 1.751, 18.7], [4.34, 7.254, 20.568], [9.575, 5.913, 22.688], [9.572, 8.634, 22.501], [4.323, 6.236, 24.502], [7.774, 0.613, 19.164], [7.822, 10.048, 22.988], [6.074, 2.138, 24.073], [0.722, 7.272, 20.511], [2.572, 8.365, 20.388], [7.783, 4.529, 20.849], [2.698, 1.68, 18.654], [2.574, 2.139, 24.072], [4.307, 9.769, 20.714], [2.572, 5.915, 22.687], [0.749, 2.012, 20.327], [2.586, 6.963, 18.822], [4.37, 5.806, 18.99], [7.824, 0.989, 24.508], [9.575, 7.381, 24.082], [0.824, 8.676, 24.458], [6.075, 7.384, 24.083], [0.868, 4.477, 20.873], [7.819, 8.675, 24.459], [1.348, 5.725, 14.575], [4.296, 4.49, 20.737], [6.811, 8.73, 16.632], [2.46, 4.41, 18.808], [3.194, 2.204, 14.703], [10.234, 10.362, 13.697], [6.261, 3.909, 16.36], [2.641, 7.54, 16.348], [9.401, 7.677, 15.719], [0.453, 5.994, 17.175], [3.881, 0.684, 15.836], [9.4, 6.053, 13.601], [2.446, 9.636, 18.818], [6.947, 2.21, 13.512], [1.524, 3.499, 16.318], [4.09, 2.937, 12.316]]}, "structure_after_r2SCAN": {"cell_angstrom": [10.5, 10.5, 30.0], "elements": "O Si O O O O Si O O O Si O O O Si O O Si O Si O Si O O O Si O Si Si O Si Si O O O O Si O O O O O Si O O O O O Si Si Si Si O O O O O O O O Si O O Si Si Si O O Si O Si O O Hf O Hf Hf Hf Hf O Hf O Hf Hf O O Hf O Hf O Hf O Hf O O Hf O O O Hf O Hf O O O O O O O O O O Hf O O O O O O O O O O O Hf Hf Hf O Hf O O Hf O O O O Hf O Hf O Hf O O O O Ba O O Ba Ba Ba O O Ag Ba O Ag Ba O", "tags": "010100001001101001000101011101000010001111011110110101011011111010010011112211221221121212112222111112212221122121222111122212211112121112222121111111111111111", "positions_angstrom": [[2.121, 7.28, 5.492], [6.258, 8.733, 10.215], [10.264, 1.556, 8.227], [3.625, 0.406, 12.707], [2.691, 8.242, 7.982], [8.355, 8.876, 7.047], [4.831, 10.38, 6.376], [0.05, 10.174, 6.267], [9.753, 0.507, 11.288], [6.27, 8.581, 8.615], [0.687, 0.964, 7.004], [2.162, 9.322, 11.406], [9.659, 3.514, 11.915], [10.127, 7.461, 5.864], [1.398, 7.906, 11.632], [0.096, 8.623, 8.279], [5.405, 4.219, 6.642], [6.1, 5.639, 10.319], [1.073, 3.748, 7.832], [0.381, 2.865, 8.987], [3.674, 9.359, 5.798], [8.507, 3.433, 10.638], [3.021, 3.514, 5.969], [7.737, 0.419, 12.929], [0.8, 4.905, 5.508], [4.784, 4.332, 12.764], [7.376, -0.195, 16.831], [3.14, 1.899, 13.145], [0.868, 6.426, 6.076], [6.096, 4.175, 13.671], [1.425, 3.586, 6.257], [3.498, 0.993, 8.599], [4.831, 1.484, 5.902], [4.603, 10.494, 7.968], [7.371, 9.819, 10.592], [6.742, 6.724, 6.885], [9.913, 8.779, 6.817], [4.023, 2.496, 8.201], [3.383, 0.771, 10.165], [1.51, 4.656, 12.009], [8.574, 6.507, 18.451], [7.463, 4.713, 10.597], [6.857, 8.356, 7.129], [5.011, 5.171, 11.405], [2.424, 7.031, 12.564], [9.497, 3.65, 9.391], [6.549, 7.173, 10.702], [1.055, 6.288, 7.695], [2.142, 5.574, 13.22], [8.792, 0.66, 16.78], [1.317, 7.613, 8.585], [8.653, 5.908, 16.883], [0.813, 2.128, 5.854], [9.034, 1.73, 15.615], [2.126, 0.716, 7.746], [1.494, 2.17, 12.85], [1.246, 2.692, 10.317], [6.137, 9.443, 6.133], [7.68, 2.053, 10.749], [1.338, 7.237, 10.144], [3.554, 10.11, 11.277], [-0.333, -0.254, 16.862], [3.627, 5.063, 13.674], [5.452, 5.758, 7.256], [8.173, 0.545, 11.362], [3.242, 7.932, 6.464], [4.287, 6.706, 6.649], [4.826, 9.178, 10.901], [4.372, 2.923, 6.658], [5.309, 5.519, 8.862], [0.806, 3.224, 11.777], [0.019, 8.015, 12.428], [3.492, 1.165, 20.438], [6.913, 5.017, 19.08], [1.733, 2.59, 22.359], [3.484, 4.004, 22.845], [5.187, 2.314, 20.222], [8.755, 2.403, 20.247], [3.483, 9.251, 22.858], [5.238, 5.116, 22.565], [5.246, 7.587, 20.271], [8.732, 2.586, 22.363], [-0.017, 4.001, 22.845], [0.011, 4.982, 19.108], [7.036, 1.25, 20.389], [1.733, -0.136, 22.562], [8.706, 7.719, 20.282], [3.482, 7.877, 24.33], [0.087, -0.286, 18.916], [6.979, 2.628, 24.318], [3.517, -0.342, 18.852], [7.021, 6.476, 20.495], [8.734, 1.335, 23.947], [1.733, 7.838, 22.375], [3.48, 2.632, 24.316], [-0.016, 9.249, 22.858], [5.446, 8.933, 18.756], [3.333, 4.97, 16.905], [8.743, 9.167, 18.91], [1.778, 2.282, 20.211], [3.618, 9.203, 16.925], [6.985, 4.002, 22.848], [-0.017, 5.436, 24.376], [6.978, 9.024, 20.738], [3.484, 0.193, 24.375], [5.23, 2.591, 22.361], [5.231, 7.839, 22.375], [5.255, 6.269, 18.63], [8.726, 3.911, 18.939], [-0.016, 0.192, 24.377], [-0.014, 2.63, 24.316], [0.026, 8.993, 20.717], [1.734, 6.583, 23.954], [5.266, 3.72, 18.725], [6.989, 5.435, 24.379], [8.733, -0.142, 22.567], [5.236, -0.136, 22.565], [7.262, 5.033, 16.928], [8.742, 1.222, 18.384], [5.189, 0.956, 18.586], [3.496, 6.48, 20.438], [8.735, 5.114, 22.561], [8.732, 7.835, 22.374], [3.483, 5.437, 24.374], [6.975, -0.191, 18.982], [6.982, 9.249, 22.86], [5.234, 1.34, 23.946], [-0.125, 6.476, 20.453], [1.718, 7.588, 20.284], [6.922, 3.734, 20.717], [1.84, 0.917, 18.552], [1.734, 1.34, 23.944], [3.497, 8.992, 20.59], [1.732, 5.116, 22.56], [-0.038, 1.213, 20.318], [1.691, 6.199, 18.741], [3.485, 5.034, 18.894], [6.984, 0.19, 24.38], [8.735, 6.582, 23.954], [-0.016, 7.877, 24.33], [5.235, 6.585, 23.956], [0.021, 3.711, 20.738], [6.979, 7.876, 24.332], [1.08, 5.545, 14.413], [3.456, 3.704, 20.608], [5.985, 7.985, 16.466], [1.588, 3.657, 18.698], [3.264, 2.09, 14.737], [10.175, 10.45, 13.648], [5.27, 3.439, 16.145], [1.747, 7.238, 16.447], [8.562, 6.936, 15.651], [-0.38, 5.174, 16.975], [3.402, 0.289, 15.737], [9.117, 6.082, 13.312], [1.636, 8.863, 18.714], [7.13, 2.3, 13.632], [1.096, 3.172, 16.146], [4.071, 2.925, 12.324]]}, "run_times": ["melt and quench of 2 cells with the learned potential PET-MAD, 64 runs (159 atoms): 2,078 to 5,082 s each on 4 vCPUs (AMD EPYC, Intel Xeon).", "r²SCAN relaxation, 126 runs (159 atoms): 127 to 819 s each on 16 vCPUs (AMD EPYC, Intel Xeon).", "HSE06 single point, 4 runs (159 atoms): 568 to 1,014 s each on 16 vCPUs (AMD EPYC, Intel Xeon)."]}